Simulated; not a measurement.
{"formula": "HoAgPb", "space_group": "P6_3mc", "property": "plasma frequency and Fermi velocity", "method": {"name": "r²SCAN", "program": "Our DFT code and BoltzTraP2 26.3.1", "known_error": "In our tests on 28 metals, its plasma frequencies missed the measured ones by 13% in the median and were mostly too high, most of all in the magnets Fe and FeSn, at 1.7 and 2.6 times the measured."}, "notes": ["BoltzTraP2 interpolated the bands from 280 irreducible k-points. The sums over the Fermi surface are at 300 K, without spin–orbit coupling. The plasma frequency is Drude's, unscreened. All electrons are taken to have one mean free path λ, which isn't calculated. Correlations that make electrons heavier are left out.", "The remaining notes are on the crystal's structure and ground state.", "Ho is calculated as trivalent, with its 4f electrons held in the core, so their moment and levels are left out. Its PAW file is pslibrary's, regenerated with an added f projector that was set by agreement with VASP.", "The ground state's values with spin–orbit coupling are our DFT code's without it, plus the changes that VASP finds in r²SCAN, since our DFT code can't add it with our PAW files that hold 4f electrons in the core."], "caution": "The crystal's structure or ground state is in some doubt; see the notes after the results.", "structure": {"cell": {"a": 4.753, "c": 7.481}, "sites": [["Ho", "2a", 0, 0, 0], ["Ag", "2b", "1/3", "2/3", 0.1788], ["Pb", "2b", "1/3", "2/3", 0.7802]], "relaxed_in": "r²SCAN", "starting_structure": "a calculated one from the Materials Project"}, "values": {"plasma_frequency_eV": 1.98, "rms_fermi_velocity_1e5_m_per_s": 5.44, "resistivity_times_mean_free_path_1e-16_ohm_m2": 74.7, "lowest_plasma_frequency_eV": 1.39, "highest_plasma_frequency_eV": 2.22, "resistivity_times_mean_free_path_along_best_axis_1e-16_ohm_m2": 61.7, "resistivity_times_mean_free_path_along_worst_axis_1e-16_ohm_m2": 130}, "ground_state": {"method": "r²SCAN", "program": "our DFT code", "energy_above_hull_meV_per_atom": 0, "magnetic_order_without_4f_moments": "none"}, "notes_on_the_results": {"notes": ["The plasma frequency is 2.22 eV in the ab plane and 1.39 along c, with a root mean square of 1.98. On their own k-mesh, these sums have 0.12 states per eV and atom at the Fermi level.", "The resistivity times λ is 61.7 × 10⁻¹⁶ Ω m² in the ab plane and 130 along c, with a harmonic mean of 74.7.", "The remaining notes are on the crystal's structure and ground state.", "Learned potentials relaxed some other structures of this formula and put them higher, and DFT didn't calculate them, so one may still be lower."]}, "run_times": {"this_property": ["Our DFT code, r²SCAN single point with band energies, 2 runs (6 atoms, 384 k-points): 22 s (bands at 56 k-points) and 28 s (bands at 120 k-points) on 4 vCPUs (AMD EPYC).", "Our DFT code, r²SCAN single point with band energies, 3 runs (6 atoms, 384 k-points): from 11 s (bands at 320 k-points) to 15 s (bands at 280 k-points) on 16 vCPUs (AMD EPYC), summing to 40 s.", "BoltzTraP2, band interpolation and Boltzmann transport, 3 runs (6 atoms, 4 bands): from 4 s (56 irreducible k-points) to 4 s (280 irreducible k-points) on 4 vCPUs (AMD EPYC), summing to 12 s.", "Together these used 15 vCPU-minutes."]}}